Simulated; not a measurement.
{"fragment": "SiH2I", "formula": "SiH2I", "covered_by": "F*, 20 in the cell, or 14.8 a nm²", "face": "Mo₃Si(110)", "about": "Part of a network of reactions for the thermal atomic layer deposition of Mo3Si on itself. The slab was cut from the crystal at rev-vdW-DF2's lattice (a = 4.891 Å), and is 6.7 Å thick, with its lowest 44% of atoms held and Si outermost. In rev-vdW-DF2 it had the lowest surface energy of 15 endings of 5 low-index faces that aren't polar, each in its smallest cell, at chemical potentials midway between those of the film's equilibria with its two neighbouring solids. In rev-vdW-DF2's tests of this slab with Cl, CO and an adatom, a finer k-mesh than the energies' moved an energy of adsorption by up to 0.008 eV (0.5%), a wider cell (where the site was the same) by 0.005 eV (0.3%), and more held layers by 0.05 eV (3.1%), where the percentages are of those energies' mean size.", "method": "Plane-wave PAW DFT in our DFT code. rev-vdW-DF2 made the structures and vibrations, from starts that learned potentials proposed, and r²SCAN+rVV10, optB88-vdW and RPBE are single points on those structures. optB88-vdW is close kin to rev-vdW-DF2, so their agreement shows little. RPBE has no dispersion, so it binds large fragments too weakly, to the slab and to each other. A star marks what is adsorbed. Energies are electronic, with no zero-point energy unless they say so. PET-MAD ran with D3 dispersion. The slab is Mo48Si24, with its lowest 32 atoms held, in a cell of 1.35 nm² by 25 Å, with a dipole correction. Its k-mesh is 2×2 shifted for structures and 3×3 shifted for energies, which are extrapolated from a Gaussian smearing of 0.2 eV. Each energy had a search for lower electronic states. rev-vdW-DF2's also tested for a magnet, and the other methods have spin only where it found one. In a bond or a structure the slab's atoms are marked (s) and the layer's (l), and z is from the slab's highest atom under the layer alone. Atoms count as bonded within 1.22 times the sum of their covalent radii plus 0.1 Å, and hollows of different stacking aren't told apart. Wavenumbers are with the slab held still, so by the reduced mass the stretch of a bond to one of its atoms is too low, by up to about half where that atom is much the lighter. The layer is held still too, so the stretch of a heavy atom's bond to one of its light atoms can be several times too low. The layer's copies are spectators, and whatever the equation names is added to them. Every structure has that same count, which stay whole on the slab but are arranged anew, and its energy is taken against the layer alone, as its own search arranged it, which needn't be the lowest way. What is added can squeeze the spectators into the rest of a small cell, which can cost more than on a wide face at this coverage. Only a metal atom that is added, bare or in a complex, may bond to spectators, and not if one of its ligands is their like. Any other bond to one counts as another species, and so as another step. Whether such a layer would form, or last at a process's temperature, isn't tested here.", "the_layer_alone_in_rev-vdW-DF2": {"copies_by_their_bonds": {"F to 1 Mo and 1 Si": 13, "F to 1 Si": 7}, "it_rebuilds_the_face": "It moves atoms of the slab by up to about 1.2 Å."}, "known_errors": ["Against 9 binding energies of H, O and small molecules on Ru, Rh and Ir, derived from measurements, the mean absolute error was 0.33 eV (29% of the mean size) in rev-vdW-DF2, 0.49 (43%) in r²SCAN+rVV10, 0.33 (29%) in optB88-vdW and 0.29 (25%) in RPBE. In rev-vdW-DF2, all of them were too strong. RPBE's error is mostly that of NH₃ and two alkanes, which it binds too weakly or not at all. In rev-vdW-DF2, 7 differences between them of over 0.2 eV (0.61 on average) were 25% off, and 100% had the right sign. So rev-vdW-DF2 missed our pass mark (0.2 eV and 25%, with differences under 50% off and 85% right in sign). Trends between faces are barely tested. No measured case had a halogen, a precursor or a large ligand, or was on Mo or a compound.", "That check is of clean faces. Among spectators only two values were checked, water's binding among O on Ru and CO's barrier to burning among O on Rh (with 0.44 of a layer, against the measured 0.5), and the mean absolute error was 0.18 eV (20% of the mean size) in rev-vdW-DF2, 0.33 (37%) in r²SCAN+rVV10, 0.18 (21%) in optB88-vdW and 0.27 (30%) in RPBE. These are too few for a pass.", "A lower arrangement may exist. A fragment that is no step's reactant has seldom had such a start.", "Of 161 random states and tops on covered faces, a search twice as long from another seed found one lower by over 0.1 eV for 29 (18%), by 1.12 eV at most, and only a higher one for 25. It found one for 1 of the 2 that had none.", "In 14 random cases with no spin in the narrower cells, VASP's r²SCAN+rVV10 gave the saddles' heights over their two ends within 0.008 eV of this program's on average (1.0% of their mean size), and 0.04 eV at worst."], "search": "The learned potential PET-MAD relaxed 120 starts, and then 64 changes to the lowest. One more had DFT's state on the clean face, held while the spectators settled. Some were set aside, as a spectator rose out of contact with the slab (18 starts); one of the slab's atoms left its site (18 starts); it bonded to a spectator (7 starts); it broke up (5 starts). Another learned potential relaxed the lowest again. DFT relaxed 6 of the proposed structures.", "reaction": "SiH4(g) + HI(g) → SiH2I* + 1.5 H2(g)", "its_energy_eV": {"covered": {"rev-vdW-DF2": -0.6, "r²SCAN+rVV10": -0.78, "optB88-vdW": -0.57, "RPBE": 0.55, "range": "1.33 eV, 213% of their mean size (0.21 eV without RPBE)", "signs": "differ, but only by RPBE's"}, "clean": {"rev-vdW-DF2": -2.01, "r²SCAN+rVV10": -1.99, "optB88-vdW": -2.01, "RPBE": -1.2}}, "rise_from_the_clean_face_eV": {"rev-vdW-DF2": 1.41, "r²SCAN+rVV10": 1.2, "optB88-vdW": 1.44, "RPBE": 1.76, "range": "0.56 eV, 39% of their mean size (0.24 eV without RPBE)", "signs": "agree"}, "in_rev-vdW-DF2": {"bonded": "Si to 2 Mo and 1 Si; H to 1 Mo", "bonded_on_the_clean_face": "Si to 1 Mo; I to 1 Mo", "bonds_to_the_slab_Å": {"Si1–Si(s)": [2.62], "Si1–Mo(s)": [2.73, 2.73], "H3–Mo(s)": [1.87]}, "own_bonds_Å": {"Si1–H2": 1.48, "Si1–H3": 1.64, "Si1–I4": 2.45}, "bader_charge_e": 0.01, "bader_charges_e": {"Si1": 1.46, "H2": -0.56, "H3": -0.55, "I4": -0.33}, "work_function_eV": {"the_layer_alone": 6.39, "with_it": 6.02}, "wavenumbers_cm-1": "43 52 84 178 220 362 524 661 796 1325 1391 2162", "to_the_nearest_spectators_Å": ["H3–F(l) 2.63", "Si1–F(l) 2.93", "Si1–F(l) 3.04"], "structure_Å": "Si1 0.00 0.00 1.01; H2 1.32 -0.41 1.54; H3 0.03 1.60 0.67; I4 -1.24 -0.06 3.13; Mo(s) 0.56 -1.23 -1.37; Mo(s) -0.37 1.62 -1.16; Si(s) -1.93 -0.64 -0.65; F(l) 1.51 3.66 1.34; F(l) 2.62 1.31 0.86; F(l) 1.49 -2.54 0.27"}, "doubts": ["Some of these results are doubtful; see the notes after them."], "notes_on_the_results": {"doubts": ["SiH2I*, with the layer, moves an atom of the slab by about 1.22 Å, so it doesn't simply lie on the face as that was cut.", "In rev-vdW-DF2 2 of 5 starts of SiH2I* on the clean face didn't stay as they were. The lowest of those became SiH2* + I*, 0.51 eV below the given state, which may be short-lived."]}, "run_times": ["a search for a fragment's layers with the learned potential PET-MAD (104 atoms): 5,550 s on 16 vCPUs (AMD EPYC).", "anneals by molecular dynamics, and relaxations with a learned potential, and not DFT (92 atoms): 136 s on one shared H100.", "relaxations with a learned potential, and not DFT, 2 runs (92 to 96 atoms): 1 to 2 s each on one shared H100.", "rev-vdW-DF2 relaxation of a slab in our DFT code, 11 runs (92 to 96 atoms): 73 to 347 s each on 16 vCPUs (AMD EPYC, Intel Xeon).", "rev-vdW-DF2 single point on a slab in our DFT code, with a search for lower electronic states, 7 runs (92 to 96 atoms): 50 to 447 s each on 16 vCPUs (AMD EPYC, Intel Xeon).", "a search for a fragment's poses with the learned potential PET-MAD (76 atoms): 168 s on 16 vCPUs (AMD EPYC).", "a search for a fragment's poses among spectators with the learned potential PET-MAD (96 atoms): 1,084 s on 16 vCPUs (AMD EPYC).", "a search for spectators' places around a held fragment with the learned potential PET-MAD (96 atoms): 391 s on 16 vCPUs (AMD EPYC).", "r²SCAN+rVV10 single point on a slab in our DFT code, with a search for lower electronic states, 3 runs (92 to 96 atoms): 175 to 449 s each on 16 vCPUs (AMD EPYC, Intel Xeon).", "optB88-vdW single point on a slab in our DFT code, with a search for lower electronic states, 3 runs (92 to 96 atoms): 59 to 208 s each on 16 vCPUs (AMD EPYC, Intel Xeon).", "RPBE single point on a slab in our DFT code, with a search for lower electronic states, 3 runs (92 to 96 atoms): 42 to 86 s each on 16 vCPUs (AMD EPYC, Intel Xeon).", "rev-vdW-DF2 force constants of an adsorbate by finite differences in our DFT code (96 atoms): 493 s on 16 vCPUs (AMD EPYC)."]}